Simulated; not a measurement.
{"pair": "Mg–Ti", "atomic_numbers": [12, 22], "series": ["Short-range repulsion between Mg and another atom", "Short-range repulsion between Ti and another atom"], "about": "The energy of two neutral atoms as they're pushed together, over that of the separate atoms in the same method. It sets how an ion scatters and slows in plasma etching, sputtering and implantation. Each value is that of the lowest electronic state found with the nuclei at rest. A real collision can be too fast to stay in that state, and can eject electrons, and in a solid the neighbours change the last few eV.", "method": "All-electron calculations in PySCF, spin-unrestricted, with scalar relativity (spin-free X2C), Gaussian nuclei, density fitting and no spin–orbit coupling. The basis is Dyall's uncontracted all-electron triple-zeta one, to which we added even-tempered diffuse functions, and d and f functions in its gaps. It has no counterpoise correction. Of the functionals, r²SCAN is the main one, and only ωB97M-V has a term for dispersion.", "search": "At each distance r²SCAN searched the spins and the numbers of filled σ, π, δ and φ orbitals, in the like double-zeta basis, with real orbitals and the symmetry C2v. It moved one electron at a time, tried the neighbouring distances' configurations and orbitals, and tried opposite spins on the two atoms. The other methods ranked up to twelve of its configurations within 2 eV of its lowest, in that basis. Its own lowest few and each of theirs were then run in the triple-zeta basis, where each method gives its lowest. They all start from r²SCAN's orbitals, so they can miss a state that it puts higher or lacks, as where Hartree–Fock would part the two spins further, or slide into another of the same symmetry. No solution's stability was tested, so one may be a saddle point, and too high. For each free atom, up to eight within 2 eV were run in every method. A d-block atom was also run from every high-spin filling of its s and d orbitals, and of their hybrids. Under about 100 eV, Hartree–Fock then made a like search of its own for the pair, and gives the lower of its two results. MP2 and CCSD(T) weren't run on that search's states.", "correlated_methods": "CCSD(T) is unrestricted MP2 in the triple-zeta basis, plus the difference between CCSD(T) and MP2 in the double-zeta one, without its highest empty orbitals. For the pair it's the lowest over the configurations that are lowest in r²SCAN, ωB97M-V or MP2. A run with an amplitude over 0.6 has broken down, and isn't counted, for the pair or for an atom. CCSD(T) also needs the same Hartree–Fock determinant in both bases. So under 100 eV it isn't given where a jump in the difference between their MP2 correlation energies suggests otherwise, as at about 0.2% of points. MP2 and CCSD(T) correlate all 34 electrons.", "formulas": "ZBL, Kr–C and Molière aren't calculations of this pair. They're the general screened Coulomb formulas that simulators of sputtering and implantation use, with the last two on Firsov's screening length, as in SDTrimSP's manual (Mutzke et al., report IPP 2019-02).", "numerical_checks": "A sample of 89 pairs was searched again, about twice as widely. Atoms with open d shells are the hardest to search, and there is one such atom in 39 of those pairs, and two in 14. Of the sample's 1845 distances, the second search was over 0.05 eV lower at 5 (at worst by 0.08 eV, for Mg–La at 2.2 Å, or 4% of its energy of 2.11 eV), and the first at 4 (at worst by 0.12 eV, for Br–Zr at 2 Å, or 7.1% of its energy of -1.67 eV). At 24 test geometries of 12 pairs, a much finer grid, exact integrals on the same density, and dropping fewer nearly dependent functions each moved r²SCAN's repulsion by at most 0.004 eV, and at most 0.7%.", "lab_check": "This sort of pair hasn't been checked against measurements, which we have only for pairs of noble gases. Pairs of noble gases missed our check against 26 curves of 14 pairs, which were fitted to the scattering of fast beams between 1954 and 1974, and mostly come from one review (Leonas, Sov. Phys. Usp. 15, 266 (1973)). At the middles of those curves, from 0.4 to 78 eV, r²SCAN's closest approach is off by a mean 5.4% (the mark was 5%, the signed mean is +3.7% and the worst 13%), CCSD(T)'s by 5.4% and the ZBL formula's by 9.7%. In its changes between pairs, of a mean 0.61 Å, r²SCAN is off by 21% (the mark was a third), with the right sign in 219 of the 222 over 0.1 Å.", "doubts": ["CCSD(T) puts the free Ti atom's configuration that is lowest in r²SCAN 0.9 eV over another. So the two methods' curves end in unlike atoms, and r²SCAN's last few eV are less sure, as are the formulas' errors against them."], "free_atoms_in_r²SCAN": {"Mg": {"spin": 0, "highest_filled_level_eV": -4.82}, "Ti": {"spin": 4, "highest_filled_level_eV": -2.77, "spin_in_other_methods": {"PBE0": 2, "ωB97M-V": 2, "Hartree–Fock": 2, "MP2": 2, "CCSD(T)": 2}}}, "energies_eV": [{"distance_Å": 0.15, "r²SCAN": 9351.2, "LDA": 9336.4, "PBE0": 9349.8, "ωB97M-V": 9354.3, "Hartree–Fock": 9360.8, "MP2": 9353.2, "CCSD(T)": 9354.8, "ZBL": 9095.2, "Kr–C": 9337.4, "Molière": 8951.1}, {"distance_Å": 0.2, "r²SCAN": 5352.1, "LDA": 5339.8, "PBE0": 5350.7, "ωB97M-V": 5354.3, "Hartree–Fock": 5359.4, "MP2": 5352.2, "CCSD(T)": 5353.8, "ZBL": 5267.9, "Kr–C": 5469.1, "Molière": 5271.8}, {"distance_Å": 0.25, "r²SCAN": 3359.1, "LDA": 3347.9, "PBE0": 3357.6, "ωB97M-V": 3360.8, "Hartree–Fock": 3364.9, "MP2": 3358.6, "CCSD(T)": 3360.0, "ZBL": 3311.4, "Kr–C": 3491.3, "Molière": 3407.2}, {"distance_Å": 0.3, "r²SCAN": 2279.2, "LDA": 2269.0, "PBE0": 2277.8, "ωB97M-V": 2280.7, "Hartree–Fock": 2285.1, "MP2": 2279.0, "CCSD(T)": 2280.3, "ZBL": 2198.8, "Kr–C": 2356.5, "Molière": 2346.5}, {"distance_Å": 0.35, "r²SCAN": 1624.6, "LDA": 1615.7, "PBE0": 1623.7, "ωB97M-V": 1626.1, "Hartree–Fock": 1632.2, "MP2": 1625.1, "CCSD(T)": 1626.5, "ZBL": 1520.2, "Kr–C": 1654.1, "Molière": 1691.4}, {"distance_Å": 0.4, "r²SCAN": 1142.3, "LDA": 1134.5, "PBE0": 1141.2, "ωB97M-V": 1143.0, "Hartree–Fock": 1148.3, "MP2": 1141.5, "CCSD(T)": 1142.9, "ZBL": 1084.6, "Kr–C": 1195.6, "Molière": 1260.8}, {"distance_Å": 0.45, "r²SCAN": 815.4, "LDA": 808.8, "PBE0": 814.5, "ωB97M-V": 816.1, "Hartree–Fock": 820.5, "MP2": 814.4, "CCSD(T)": 815.6, "ZBL": 793.8, "Kr–C": 884.3, "Molière": 963.6}, {"distance_Å": 0.5, "r²SCAN": 596.2, "LDA": 590.5, "PBE0": 595.5, "ωB97M-V": 596.9, "Hartree–Fock": 601.0, "MP2": 595.3, "CCSD(T)": 596.3, "ZBL": 593.3, "Kr–C": 666.6, "Molière": 750.7}, {"distance_Å": 0.6, "r²SCAN": 343.6, "LDA": 338.8, "PBE0": 343.1, "ωB97M-V": 344.1, "Hartree–Fock": 348.3, "MP2": 342.9, "CCSD(T)": 343.7, "ZBL": 348.5, "Kr–C": 396.3, "Molière": 474.5}, {"distance_Å": 0.7, "r²SCAN": 217.3, "LDA": 213.0, "PBE0": 216.7, "ωB97M-V": 217.5, "Hartree–Fock": 221.8, "MP2": 216.7, "CCSD(T)": 217.4, "ZBL": 215.5, "Kr–C": 247.3, "Molière": 311.3}, {"distance_Å": 0.8, "r²SCAN": 147.3, "LDA": 143.4, "PBE0": 146.8, "ωB97M-V": 147.4, "Hartree–Fock": 151.7, "MP2": 146.9, "CCSD(T)": 147.5, "ZBL": 138.4, "Kr–C": 160.1, "Molière": 209.4}, {"distance_Å": 0.9, "r²SCAN": 101.6, "LDA": 98.6, "PBE0": 101.5, "ωB97M-V": 102.3, "Hartree–Fock": 105.3, "MP2": 102.3, "CCSD(T)": 102.8, "ZBL": 91.6, "Kr–C": 106.8, "Molière": 143.4}, {"distance_Å": 1.0, "r²SCAN": 67.75, "LDA": 65.33, "PBE0": 67.76, "ωB97M-V": 68.7, "Hartree–Fock": 71.4, "MP2": 68.45, "CCSD(T)": 68.94, "ZBL": 62.06, "Kr–C": 72.91, "Molière": 99.46}, {"distance_Å": 1.1, "r²SCAN": 44.47, "LDA": 42.46, "PBE0": 44.57, "ωB97M-V": 45.42, "Hartree–Fock": 47.52, "MP2": 45.17, "CCSD(T)": 45.6, "ZBL": 42.87, "Kr–C": 50.72, "Molière": 69.73}, {"distance_Å": 1.2, "r²SCAN": 29.41, "LDA": 27.75, "PBE0": 29.59, "ωB97M-V": 30.36, "Hartree–Fock": 32.07, "MP2": 30.12, "CCSD(T)": 30.51, "ZBL": 30.12, "Kr–C": 35.83, "Molière": 49.31}, {"distance_Å": 1.3, "r²SCAN": 19.87, "LDA": 18.47, "PBE0": 20.1, "ωB97M-V": 20.8, "Hartree–Fock": 22.26, "MP2": 20.59, "CCSD(T)": 20.96, "ZBL": 21.48, "Kr–C": 25.61, "Molière": 35.11}, {"distance_Å": 1.4, "r²SCAN": 13.84, "LDA": 12.64, "PBE0": 14.09, "ωB97M-V": 14.74, "Hartree–Fock": 15.93, "MP2": 14.37, "CCSD(T)": 14.68, "ZBL": 15.53, "Kr–C": 18.49, "Molière": 25.15}, {"distance_Å": 1.5, "r²SCAN": 9.965, "LDA": 8.829, "PBE0": 10.18, "ωB97M-V": 10.61, "Hartree–Fock": 11.79, "MP2": 10.21, "CCSD(T)": 10.55, "ZBL": 11.36, "Kr–C": 13.46, "Molière": 18.11}, {"distance_Å": 1.6, "r²SCAN": 7.133, "LDA": 6.154, "PBE0": 7.424, "ωB97M-V": 7.901, "Hartree–Fock": 8.996, "MP2": 7.502, "CCSD(T)": 7.873, "ZBL": 8.408, "Kr–C": 9.859, "Molière": 13.1}, {"distance_Å": 1.8, "r²SCAN": 3.679, "LDA": 2.824, "PBE0": 3.947, "ωB97M-V": 4.497, "Hartree–Fock": 5.573, "MP2": 4.435, "CCSD(T)": 4.783, "ZBL": 4.751, "Kr–C": 5.376, "Molière": 6.931}, {"distance_Å": 2.0, "r²SCAN": 1.805, "LDA": 1.014, "PBE0": 2.0, "ωB97M-V": 2.54, "Hartree–Fock": 3.57, "MP2": 2.61, "CCSD(T)": 2.68, "ZBL": 2.785, "Kr–C": 2.979, "Molière": 3.713}, {"distance_Å": 2.2, "r²SCAN": 0.629, "LDA": 0.002, "PBE0": 0.795, "ωB97M-V": 1.373, "Hartree–Fock": 2.321, "MP2": 1.478, "CCSD(T)": 1.51, "ZBL": 1.685, "Kr–C": 1.671, "Molière": 2.009}, {"distance_Å": 2.4, "r²SCAN": -0.055, "LDA": -0.536, "PBE0": 0.116, "ωB97M-V": 0.73, "Hartree–Fock": 1.569, "MP2": 0.84, "CCSD(T)": 0.87, "ZBL": 1.047, "Kr–C": 0.946, "Molière": 1.096}, {"distance_Å": 2.6, "r²SCAN": -0.406, "LDA": -0.776, "PBE0": -0.223, "ωB97M-V": 0.417, "Hartree–Fock": 1.098, "MP2": 0.439, "CCSD(T)": 0.541, "ZBL": 0.664, "Kr–C": 0.539, "Molière": 0.602}], "closest_approach": {"about": "The turning point of a head-on collision with that energy in the centre-of-mass frame, by interpolating each method's energies.", "values": [{"energy_eV": 1, "distance_Å": {"r²SCAN": 2.125, "LDA": 2.002, "PBE0": 2.157, "ωB97M-V": 2.299, "MP2": 2.34, "CCSD(T)": 2.347, "ZBL": 2.42, "Kr–C": 2.38, "Molière": 2.43}, "formulas'_errors_in_%_of_r²SCAN's_distance": {"ZBL": 13.9, "Kr–C": 12.0, "Molière": 14.4}, "of_the_methods_but_Hartree–Fock": {"spread_in_%_of_r²SCAN's_distance": 16.2, "against_ZBL": "all stop the atoms closer together"}}, {"energy_eV": 3, "distance_Å": {"r²SCAN": 1.861, "LDA": 1.786, "PBE0": 1.885, "ωB97M-V": 1.943, "Hartree–Fock": 2.079, "MP2": 1.948, "CCSD(T)": 1.961, "ZBL": 1.971, "Kr–C": 1.998, "Molière": 2.069}, "formulas'_errors_in_%_of_r²SCAN's_distance": {"ZBL": 6.0, "Kr–C": 7.4, "Molière": 11.2}, "of_the_methods_but_Hartree–Fock": {"spread_in_%_of_r²SCAN's_distance": 9.4, "against_ZBL": "all stop the atoms closer together"}}, {"energy_eV": 10, "distance_Å": {"r²SCAN": 1.499, "LDA": 1.465, "PBE0": 1.506, "ωB97M-V": 1.52, "Hartree–Fock": 1.56, "MP2": 1.506, "CCSD(T)": 1.517, "ZBL": 1.542, "Kr–C": 1.595, "Molière": 1.684}, "formulas'_errors_in_%_of_r²SCAN's_distance": {"ZBL": 2.9, "Kr–C": 6.4, "Molière": 12.4}, "of_the_methods_but_Hartree–Fock": {"spread_in_%_of_r²SCAN's_distance": 3.6, "against_ZBL": "all stop the atoms closer together"}}, {"energy_eV": 30, "distance_Å": {"r²SCAN": 1.195, "LDA": 1.181, "PBE0": 1.197, "ωB97M-V": 1.203, "Hartree–Fock": 1.218, "MP2": 1.201, "CCSD(T)": 1.204, "ZBL": 1.201, "Kr–C": 1.252, "Molière": 1.347}, "formulas'_errors_in_%_of_r²SCAN's_distance": {"ZBL": 0.5, "Kr–C": 4.8, "Molière": 12.7}, "of_the_methods_but_Hartree–Fock": {"spread_in_%_of_r²SCAN's_distance": 1.9, "against_ZBL": "they disagree on the sign"}}, {"energy_eV": 100, "distance_Å": {"r²SCAN": 0.904, "LDA": 0.896, "PBE0": 0.904, "ωB97M-V": 0.906, "Hartree–Fock": 0.914, "MP2": 0.906, "CCSD(T)": 0.907, "ZBL": 0.878, "Kr–C": 0.917, "Molière": 0.998}, "formulas'_errors_in_%_of_r²SCAN's_distance": {"ZBL": -2.9, "Kr–C": 1.4, "Molière": 10.5}, "of_the_methods_but_Hartree–Fock": {"spread_in_%_of_r²SCAN's_distance": 1.2, "against_ZBL": "all stop the atoms farther apart"}}, {"energy_eV": 300, "distance_Å": {"r²SCAN": 0.628, "LDA": 0.625, "PBE0": 0.627, "ωB97M-V": 0.628, "Hartree–Fock": 0.631, "MP2": 0.627, "CCSD(T)": 0.628, "ZBL": 0.63, "Kr–C": 0.658, "Molière": 0.709}, "formulas'_errors_in_%_of_r²SCAN's_distance": {"ZBL": 0.4, "Kr–C": 4.8, "Molière": 12.9}, "of_the_methods_but_Hartree–Fock": {"spread_in_%_of_r²SCAN's_distance": 0.6, "against_ZBL": "all stop the atoms closer together"}}, {"energy_eV": 1000, "distance_Å": {"r²SCAN": 0.4194, "LDA": 0.4183, "PBE0": 0.4193, "ωB97M-V": 0.4195, "Hartree–Fock": 0.4202, "MP2": 0.4193, "CCSD(T)": 0.4195, "ZBL": 0.4127, "Kr–C": 0.4292, "Molière": 0.4429}, "formulas'_errors_in_%_of_r²SCAN's_distance": {"ZBL": -1.6, "Kr–C": 2.3, "Molière": 5.6}, "of_the_methods_but_Hartree–Fock": {"spread_in_%_of_r²SCAN's_distance": 0.3, "against_ZBL": "all stop the atoms farther apart"}}, {"energy_eV": 3000, "distance_Å": {"r²SCAN": 0.2638, "LDA": 0.2633, "PBE0": 0.2637, "ωB97M-V": 0.2638, "Hartree–Fock": 0.264, "MP2": 0.2637, "CCSD(T)": 0.2638, "ZBL": 0.2615, "Kr–C": 0.2686, "Molière": 0.2663}, "formulas'_errors_in_%_of_r²SCAN's_distance": {"ZBL": -0.8, "Kr–C": 1.8, "Molière": 1.0}, "of_the_methods_but_Hartree–Fock": {"spread_in_%_of_r²SCAN's_distance": 0.2, "against_ZBL": "all stop the atoms farther apart"}}]}, "momentum_transfer_cross_section": {"about": "The classical scattering integral of 1 − cos θ over the impact area, at that energy in the centre-of-mass frame, by our own quadrature. A calculated curve counts only where it's positive, so the pair's attraction is left out. The nuclear stopping is the energy that the moving atom loses to one at rest, integrated over the impact area, and so is that area times half its loss in a head-on collision. It's for the elements' mean masses, and leaves out electronic stopping.", "values": [{"energy_eV": 100, "area_Å²": {"r²SCAN": 3.09, "LDA": 3.04, "PBE0": 3.09, "ωB97M-V": 3.1, "MP2": 3.1, "ZBL": 2.96, "Kr–C": 3.24, "Molière": 3.82}, "formulas'_errors_in_%_of_r²SCAN's_area": {"ZBL": -4.1, "Kr–C": 4.8, "Molière": 23.6}, "nuclear_stopping": {"Mg on Ti": {"energy_in_the_laboratory_eV": 151, "eV_Å²": {"r²SCAN": 208.0, "ZBL": 200.0}}, "Ti on Mg": {"energy_in_the_laboratory_eV": 297, "eV_Å²": {"r²SCAN": 410.0, "ZBL": 393.0}}}}, {"energy_eV": 300, "area_Å²": {"r²SCAN": 1.63, "LDA": 1.61, "PBE0": 1.63, "ωB97M-V": 1.63, "MP2": 1.63, "ZBL": 1.59, "Kr–C": 1.73, "Molière": 2.05}, "formulas'_errors_in_%_of_r²SCAN's_area": {"ZBL": -2.6, "Kr–C": 6.3, "Molière": 25.6}, "nuclear_stopping": {"Mg on Ti": {"energy_in_the_laboratory_eV": 452, "eV_Å²": {"r²SCAN": 329.0, "ZBL": 321.0}}, "Ti on Mg": {"energy_in_the_laboratory_eV": 891, "eV_Å²": {"r²SCAN": 648.0, "ZBL": 632.0}}}}, {"energy_eV": 1000, "area_Å²": {"r²SCAN": 0.725, "LDA": 0.721, "PBE0": 0.725, "ωB97M-V": 0.725, "MP2": 0.724, "ZBL": 0.719, "Kr–C": 0.782, "Molière": 0.871}, "formulas'_errors_in_%_of_r²SCAN's_area": {"ZBL": -0.9, "Kr–C": 7.7, "Molière": 20.1}, "nuclear_stopping": {"Mg on Ti": {"energy_in_the_laboratory_eV": 1508, "eV_Å²": {"r²SCAN": 489.0, "ZBL": 484.0}}, "Ti on Mg": {"energy_in_the_laboratory_eV": 2969, "eV_Å²": {"r²SCAN": 962.0, "ZBL": 953.0}}}}, {"energy_eV": 3000, "area_Å²": {"r²SCAN": 0.321, "LDA": 0.319, "PBE0": 0.32, "ωB97M-V": 0.321, "MP2": 0.32, "ZBL": 0.309, "Kr–C": 0.331, "Molière": 0.339}, "formulas'_errors_in_%_of_r²SCAN's_area": {"ZBL": -3.5, "Kr–C": 3.3, "Molière": 5.9}, "nuclear_stopping": {"Mg on Ti": {"energy_in_the_laboratory_eV": 4523, "eV_Å²": {"r²SCAN": 648.0, "ZBL": 625.0}}, "Ti on Mg": {"energy_in_the_laboratory_eV": 8908, "eV_Å²": {"r²SCAN": 1280.0, "ZBL": 1230.0}}}}]}, "electronic_states": {"about": "In r²SCAN. The screening is the energy as a share of the bare nuclei's repulsion. The spin is the excess of electrons with one spin over those with the other, or 2S. Where S² is well over S(S + 1), the determinant mixes several spin states, and its spin needn't be the true ground state's. Other methods' spins are given where their lowest configuration's differs. A dipole is positive if the second atom's end is. The next configuration's energy is over the lowest's, and is given only where one that was run lies within 1 eV. It has to differ in its numbers of σ, π, δ or φ electrons, or of doubly filled orbitals.", "values": [{"distance_Å": 0.15, "screening": 0.369, "electrons": "17 σ, 13 π, 4 δ", "spin": 2, "S²": 2.01, "highest_filled_level_eV": -4.23, "dipole_D": -1.6, "spin_in_other_methods": {"Hartree–Fock": 4}, "next_configuration_eV": 0.23, "starts_tried": 14}, {"distance_Å": 0.2, "screening": 0.282, "electrons": "17 σ, 13 π, 4 δ", "spin": 2, "S²": 2.0, "highest_filled_level_eV": -3.83, "dipole_D": -1.8, "next_configuration_eV": 0.58, "starts_tried": 12}, {"distance_Å": 0.25, "screening": 0.221, "electrons": "17 σ, 13 π, 4 δ", "spin": 2, "S²": 2.0, "highest_filled_level_eV": -3.59, "dipole_D": -1.68, "next_configuration_eV": 0.14, "starts_tried": 12}, {"distance_Å": 0.3, "screening": 0.18, "electrons": "16 σ, 14 π, 4 δ", "spin": 2, "S²": 2.0, "highest_filled_level_eV": -3.22, "dipole_D": 4.96, "next_configuration_eV": 0.38, "starts_tried": 12}, {"distance_Å": 0.35, "screening": 0.15, "electrons": "17 σ, 13 π, 4 δ", "spin": 2, "S²": 2.0, "highest_filled_level_eV": -2.78, "dipole_D": 2.89, "next_configuration_eV": 0.97, "starts_tried": 12}, {"distance_Å": 0.4, "screening": 0.12, "electrons": "18 σ, 12 π, 4 δ", "spin": 0, "S²": 0.0, "highest_filled_level_eV": -5.46, "dipole_D": 2.39, "starts_tried": 7}, {"distance_Å": 0.45, "screening": 0.0965, "electrons": "18 σ, 12 π, 4 δ", "spin": 0, "S²": 0.0, "highest_filled_level_eV": -5.45, "dipole_D": 2.58, "starts_tried": 6}, {"distance_Å": 0.5, "screening": 0.0784, "electrons": "18 σ, 12 π, 4 δ", "spin": 0, "S²": 0.0, "highest_filled_level_eV": -5.25, "dipole_D": 2.82, "starts_tried": 7}, {"distance_Å": 0.6, "screening": 0.0542, "electrons": "18 σ, 12 π, 4 δ", "spin": 0, "S²": 0.0, "highest_filled_level_eV": -4.91, "dipole_D": 3.19, "starts_tried": 11}, {"distance_Å": 0.7, "screening": 0.04, "electrons": "18 σ, 12 π, 4 δ", "spin": 0, "S²": 0.0, "highest_filled_level_eV": -4.54, "dipole_D": 3.04, "starts_tried": 16}, {"distance_Å": 0.8, "screening": 0.031, "electrons": "18 σ, 12 π, 4 δ", "spin": 0, "S²": 0.0, "highest_filled_level_eV": -3.54, "dipole_D": 2.49, "spin_in_other_methods": {"Hartree–Fock": 2}, "next_configuration_eV": 0.57, "starts_tried": 17}, {"distance_Å": 0.9, "screening": 0.024, "electrons": "18 σ, 14 π, 2 δ", "spin": 4, "S²": 6.12, "highest_filled_level_eV": -3.67, "dipole_D": 0.0, "next_configuration_eV": 0.26, "starts_tried": 23}, {"distance_Å": 1.0, "screening": 0.0178, "electrons": "18 σ, 14 π, 2 δ", "spin": 4, "S²": 6.15, "highest_filled_level_eV": -2.71, "dipole_D": 1.2, "starts_tried": 18}, {"distance_Å": 1.1, "screening": 0.0129, "electrons": "18 σ, 14 π, 2 δ", "spin": 4, "S²": 6.17, "highest_filled_level_eV": -2.84, "dipole_D": 1.85, "next_configuration_eV": 0.85, "starts_tried": 18}, {"distance_Å": 1.2, "screening": 0.00928, "electrons": "18 σ, 14 π, 2 δ", "spin": 4, "S²": 6.19, "highest_filled_level_eV": -2.64, "dipole_D": 2.22, "next_configuration_eV": 0.57, "starts_tried": 17}, {"distance_Å": 1.3, "screening": 0.0068, "electrons": "18 σ, 14 π, 2 δ", "spin": 4, "S²": 6.22, "highest_filled_level_eV": -2.56, "dipole_D": 2.49, "next_configuration_eV": 0.37, "starts_tried": 21}, {"distance_Å": 1.4, "screening": 0.0051, "electrons": "18 σ, 14 π, 2 δ", "spin": 4, "S²": 6.24, "highest_filled_level_eV": -2.5, "dipole_D": 2.68, "spin_in_other_methods": {"ωB97M-V": 0, "MP2": 0, "CCSD(T)": 0}, "next_configuration_eV": 0.19, "starts_tried": 20}, {"distance_Å": 1.5, "screening": 0.00393, "electrons": "19 σ, 14 π, 1 δ", "spin": 4, "S²": 6.02, "highest_filled_level_eV": -3.15, "dipole_D": 3.13, "spin_in_other_methods": {"LDA": 0, "ωB97M-V": 0, "MP2": 0, "CCSD(T)": 0}, "next_configuration_eV": 0.06, "starts_tried": 24}, {"distance_Å": 1.6, "screening": 0.003, "electrons": "19 σ, 14 π, 1 δ", "spin": 4, "S²": 6.19, "highest_filled_level_eV": -2.91, "dipole_D": 0.96, "spin_in_other_methods": {"MP2": 0, "CCSD(T)": 0}, "next_configuration_eV": 0.23, "starts_tried": 24}, {"distance_Å": 1.8, "screening": 0.00174, "electrons": "19 σ, 14 π, 1 δ", "spin": 4, "S²": 6.23, "highest_filled_level_eV": -3.03, "dipole_D": 2.29, "spin_in_other_methods": {"MP2": 0}, "next_configuration_eV": 0.52, "starts_tried": 18}, {"distance_Å": 2.0, "screening": 0.00095, "electrons": "19 σ, 14 π, 1 δ", "spin": 4, "S²": 6.03, "highest_filled_level_eV": -3.37, "dipole_D": 0.96, "spin_in_other_methods": {"Hartree–Fock": 2}, "next_configuration_eV": 0.56, "starts_tried": 22}, {"distance_Å": 2.2, "screening": 0.000364, "electrons": "19 σ, 14 π, 1 δ", "spin": 4, "S²": 6.01, "highest_filled_level_eV": -3.52, "dipole_D": 0.48, "spin_in_other_methods": {"Hartree–Fock": 2}, "next_configuration_eV": 0.34, "starts_tried": 22}, {"distance_Å": 2.4, "screening": -3.47e-05, "electrons": "19 σ, 14 π, 1 δ", "spin": 4, "S²": 6.01, "highest_filled_level_eV": -3.6, "dipole_D": 0.52, "spin_in_other_methods": {"Hartree–Fock": 2}, "next_configuration_eV": 0.22, "starts_tried": 24}, {"distance_Å": 2.6, "screening": -0.000277, "electrons": "19 σ, 14 π, 1 δ", "spin": 4, "S²": 6.02, "highest_filled_level_eV": -3.45, "dipole_D": 0.59, "next_configuration_eV": 0.14, "starts_tried": 24}]}, "convergence_with_the_basis": [{"distance_Å": 0.25, "r²SCAN_eV": {"double_zeta": 3392.4, "triple_zeta": 3359.1, "quadruple_zeta": 3357.7}, "triple_over_quadruple_in_%": 0.0}, {"distance_Å": 0.6, "r²SCAN_eV": {"double_zeta": 348.8, "triple_zeta": 343.6, "quadruple_zeta": 343.3}, "triple_over_quadruple_in_%": 0.1}, {"distance_Å": 1.2, "r²SCAN_eV": {"double_zeta": 29.6, "triple_zeta": 29.41, "quadruple_zeta": 29.39}, "triple_over_quadruple_in_%": 0.1}, {"distance_Å": 1.8, "r²SCAN_eV": {"double_zeta": 3.655, "triple_zeta": 3.679, "quadruple_zeta": 3.683}, "triple_over_quadruple_in_%": -0.1}], "against_VASP": {"about": "How close VASP's PAW files can come. These are other runs than those above: r²SCAN without spin and with Fermi smearing of 0.3 eV, for the pair and its atoms, so that both codes treat spin and occupations alike. The values are free energies. VASP had its PBE-made files, a cubic box of 11 Å and the stated cutoff. Its error is against PySCF with all electrons, and includes those of its frozen cores, its overlapping spheres, its cutoff and its box, and that of PySCF's basis. The box's reached 3.5% in tests with Cs, at 3 eV. VASP's error is given as a percentage only where the all-electron repulsion is over 3 eV. A null is a run that didn't converge or finish, as VASP's may not where its spheres overlap far.", "values": [{"distance_Å": 0.7, "all_electrons_eV": 216.2, "VASP_eV": {"Mg and Ti at 400 eV": 40.8, "Mg_pv and Ti_pv at 500 eV": 293.6, "Mg_sv_GW and Ti_sv_GW at 900 eV": 283.5}, "error_in_%": {"Mg and Ti at 400 eV": -81.1, "Mg_pv and Ti_pv at 500 eV": 35.8, "Mg_sv_GW and Ti_sv_GW at 900 eV": 31.1}}, {"distance_Å": 0.8, "all_electrons_eV": 146.1, "VASP_eV": {"Mg and Ti at 400 eV": 30.09, "Mg_pv and Ti_pv at 500 eV": 188.4, "Mg_sv_GW and Ti_sv_GW at 900 eV": 173.4}, "error_in_%": {"Mg and Ti at 400 eV": -79.4, "Mg_pv and Ti_pv at 500 eV": 28.9, "Mg_sv_GW and Ti_sv_GW at 900 eV": 18.6}}, {"distance_Å": 0.9, "all_electrons_eV": 100.8, "VASP_eV": {"Mg and Ti at 400 eV": 23.14, "Mg_pv and Ti_pv at 500 eV": 116.3, "Mg_sv_GW and Ti_sv_GW at 900 eV": 109.0}, "error_in_%": {"Mg and Ti at 400 eV": -77.0, "Mg_pv and Ti_pv at 500 eV": 15.4, "Mg_sv_GW and Ti_sv_GW at 900 eV": 8.1}}, {"distance_Å": 1.0, "all_electrons_eV": 68.15, "VASP_eV": {"Mg and Ti at 400 eV": 18.45, "Mg_pv and Ti_pv at 500 eV": 70.65, "Mg_sv_GW and Ti_sv_GW at 900 eV": 70.41}, "error_in_%": {"Mg and Ti at 400 eV": -72.9, "Mg_pv and Ti_pv at 500 eV": 3.7, "Mg_sv_GW and Ti_sv_GW at 900 eV": 3.3}}, {"distance_Å": 1.1, "all_electrons_eV": 45.05, "VASP_eV": {"Mg and Ti at 400 eV": 15.09, "Mg_pv and Ti_pv at 500 eV": 43.35, "Mg_sv_GW and Ti_sv_GW at 900 eV": 45.85}, "error_in_%": {"Mg and Ti at 400 eV": -66.5, "Mg_pv and Ti_pv at 500 eV": -3.8, "Mg_sv_GW and Ti_sv_GW at 900 eV": 1.8}}, {"distance_Å": 1.2, "all_electrons_eV": 29.54, "VASP_eV": {"Mg and Ti at 400 eV": 12.44, "Mg_pv and Ti_pv at 500 eV": 27.5, "Mg_sv_GW and Ti_sv_GW at 900 eV": 29.88}, "error_in_%": {"Mg and Ti at 400 eV": -57.9, "Mg_pv and Ti_pv at 500 eV": -6.9, "Mg_sv_GW and Ti_sv_GW at 900 eV": 1.2}}, {"distance_Å": 1.3, "all_electrons_eV": 19.5, "VASP_eV": {"Mg and Ti at 400 eV": 10.17, "Mg_pv and Ti_pv at 500 eV": 18.37, "Mg_sv_GW and Ti_sv_GW at 900 eV": 19.65}, "error_in_%": {"Mg and Ti at 400 eV": -47.8, "Mg_pv and Ti_pv at 500 eV": -5.8, "Mg_sv_GW and Ti_sv_GW at 900 eV": 0.8}}, {"distance_Å": 1.4, "all_electrons_eV": 13.09, "VASP_eV": {"Mg and Ti at 400 eV": 8.187, "Mg_pv and Ti_pv at 500 eV": 12.82, "Mg_sv_GW and Ti_sv_GW at 900 eV": 13.16}, "error_in_%": {"Mg and Ti at 400 eV": -37.5, "Mg_pv and Ti_pv at 500 eV": -2.1, "Mg_sv_GW and Ti_sv_GW at 900 eV": 0.6}}, {"distance_Å": 1.5, "all_electrons_eV": 8.985, "VASP_eV": {"Mg and Ti at 400 eV": 6.468, "Mg_pv and Ti_pv at 500 eV": 9.106, "Mg_sv_GW and Ti_sv_GW at 900 eV": 9.026}, "error_in_%": {"Mg and Ti at 400 eV": -28.0, "Mg_pv and Ti_pv at 500 eV": 1.4, "Mg_sv_GW and Ti_sv_GW at 900 eV": 0.5}}, {"distance_Å": 1.6, "all_electrons_eV": 6.29, "VASP_eV": {"Mg and Ti at 400 eV": 5.013, "Mg_pv and Ti_pv at 500 eV": 6.474, "Mg_sv_GW and Ti_sv_GW at 900 eV": 6.319}, "error_in_%": {"Mg and Ti at 400 eV": -20.3, "Mg_pv and Ti_pv at 500 eV": 2.9, "Mg_sv_GW and Ti_sv_GW at 900 eV": 0.5}}, {"distance_Å": 1.8, "all_electrons_eV": 3.141, "VASP_eV": {"Mg and Ti at 400 eV": 2.81, "Mg_pv and Ti_pv at 500 eV": 3.245, "Mg_sv_GW and Ti_sv_GW at 900 eV": 3.161}, "error_in_%": {"Mg and Ti at 400 eV": -10.6, "Mg_pv and Ti_pv at 500 eV": 3.3, "Mg_sv_GW and Ti_sv_GW at 900 eV": 0.6}}, {"distance_Å": 2.0, "all_electrons_eV": 1.443, "VASP_eV": {"Mg and Ti at 400 eV": 1.344, "Mg_pv and Ti_pv at 500 eV": 1.503, "Mg_sv_GW and Ti_sv_GW at 900 eV": 1.462}}]}, "run_times": ["a free atom's levels in PySCF, in r²SCAN and then Hartree–Fock, to choose its frozen core, 2 runs (1 atoms): 2 to 5 s each on 16 vCPUs (AMD EPYC).", "all-electron runs of a free atom in PySCF: a search of its configurations in r²SCAN, and then LDA, PBE0, ωB97M-V, Hartree–Fock, MP2 and CCSD(T), 2 runs (1 atoms): 51 to 155 s each on 16 vCPUs (AMD EPYC).", "all-electron runs of the pair at each distance in PySCF: a search of its configurations in r²SCAN, and then LDA, PBE0, ωB97M-V, Hartree–Fock, MP2 and CCSD(T) (2 atoms): 8,219 s on 16 vCPUs (AMD EPYC).", "a search of the pair's configurations, in all-electron Hartree–Fock in PySCF (2 atoms): 793 s on 16 vCPUs (AMD EPYC).", "all-electron runs of a free atom in PySCF, from each high-spin filling of its s and d orbitals: r²SCAN, LDA, PBE0, ωB97M-V, Hartree–Fock, MP2 and CCSD(T) (1 atoms): 157 s on 16 vCPUs (AMD EPYC).", "all-electron r²SCAN single points without spin in PySCF, of the pair and its atoms (2 atoms): 83 s on 16 vCPUs (AMD EPYC)."]}